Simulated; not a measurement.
{"material": "amorphous SiO₂/largely crystalline HfO₂ with an oxide layer of 75% Tc and 25% Be", "family": "dipole layers between amorphous silica and largely crystalline hafnia", "design": {"dopant": "Be", "codopant": "Tc", "share": 75}, "added_cations_1e14_per_cm2": {"Be": 1.81, "Tc": 5.44}, "method": "Learned potentials made this structure. NEP89 quenched the two films, and PET-MAD relaxed them, and then, with every mass set to 25 u, melted the middle of the stack at 5000 K, held it at 3200 K for 4.5 ps, cooled it to 1400 K in 9 ps and then to 100 K, and relaxed it. r²SCAN at 500 eV (PAW, Γ point, dipole correction) then relaxed it for up to 12 steps, towards 0.12 eV/Å. Atoms tagged 0 stayed where the potentials put them, and those tagged 2 moved as one body. The undoped stacks' and crystalline oxides' values were calculated beforehand in the DFT code, with the same PAW files. A threshold shift is the vacuum step of a blank, which is the same stack with a layer of HfO₂, less this stack's. In trials with Tc alone, no chain of bonds joined the silica to the hafnia in 8 of 11 cells. The shift of such a cell is that of two separate faces with the oxide between them, and not of a bonded gate stack.", "check_against_measurements": "This method missed its check: for six elements, differences between mean shifts were 0.32 V off, where 0.25 was allowed and predicting no change gives 0.44. That supports a large change's direction, and not its size. The other quantities are unchecked. No measured shift was compared for Be. No measured shift was compared for Tc.", "limits": "There is no silicon channel, gate metal or fixed charge, and the layer was put at the interface by hand. The potentials have no explicit long-range electrostatics. PET-MAD's energies favour large dipoles more than r²SCAN's do, so it probably exaggerates differences between layers. The slab's free faces can set its gap. The melt's height is fixed by an assumed volume for each oxide, which the added thickness mostly repeats.", "note": "This is one small glass. Its step scatters from glass to glass by 0.6 to 1.2 V, depending on the layer, so only the mean of many is a prediction. A state's shares are as the DFT code divides it among the atoms, and another division would give other shares.", "zero_of_the_shifts": "The blank only adds HfO₂ to HfO₂, which should shift nothing, yet its vacuum step lies 0.26 ± 0.05 V from that of the stack with no layer, for an unknown cause. So the zero of these shifts is unsure by about that much, and those from the blank were mostly more negative than the measured ones.", "r2SCAN": {"vacuum_step_hafnia_less_silica_eV": -1.276, "slab_gap_eV": 1.525, "highest_filled_state_shares": {"Si": 0.05, "O": 0.93, "Hf": 0.0, "Tc": 0.01, "Be": 0.01}, "lowest_empty_state_shares": {"Si": 0.01, "O": 0.48, "Hf": 0.0, "Tc": 0.51, "Be": 0.0}, "threshold_shift_V": -0.746, "largest_force_left_eV_per_angstrom": 0.101, "dopants": {"Be": {"effective_coordination_number": 3.28, "oxygen_bond_angstrom": 1.57, "share_of_its_oxygens_on_Si": 0.57, "share_of_its_oxygens_on_Hf": 0.0}, "Tc": {"effective_coordination_number": 4.01, "oxygen_bond_angstrom": 1.725, "share_of_its_oxygens_on_Si": 0.24, "share_of_its_oxygens_on_Hf": 0.16}}, "Si_O_Si_bridges": 43, "oxygens_on_one_Si": 10, "O_O_bonds": 0}, "structure_from_the_learned_potentials": {"cell_angstrom": [10.5, 10.5, 31.0], "elements": "Si O Si O Si O Si Si O O O Si O Si O O O Si O O O O Si O Si O O O O Si O O O O O O Si Si Si Si Si O O O O O Si O O O O O O O O O Si O O O Si Si O O O Si O Si O O Si Si O O Hf Hf O O Hf O Hf O O O O Hf Hf O Hf O Hf O O Hf O O O O O Hf O Hf O O O O Hf O O O O Hf O O Hf O O Hf Hf O O Hf O Hf Hf O Hf O O O Hf O O O Hf O O O O O O Hf Hf O O Tc O O O O O O O O Tc O O O O O O O O Be O O O Tc Tc O Tc O O Be Tc", "tags": "0101000011111101111111011001100100101110100001111000001000010100110100101212211221211221122211122111212111112212111122111222121212212212221212221111111111111111111111111111111", "positions_angstrom": [[3.743, 9.258, 7.172], [5.86, 3.022, 10.665], [0.996, 9.025, 6.33], [3.26, 2.275, 10.714], [5.669, 6.847, 7.338], [3.729, 0.395, 7.385], [1.188, 6.043, 6.011], [9.689, 3.949, 5.779], [7.633, 3.319, 12.454], [4.602, 7.733, 14.06], [4.236, 5.093, 13.755], [8.685, 1.276, 9.231], [2.156, 6.667, 9.447], [2.984, 5.862, 10.54], [6.398, 7.084, 8.763], [6.598, 5.526, 18.633], [9.453, 3.723, 14.26], [7.872, 10.211, 13.832], [0.288, 4.544, 9.777], [8.702, 10.425, 10.118], [8.528, 2.66, 10.105], [2.511, 1.32, 13.102], [3.985, 4.706, 6.132], [8.552, 9.022, 14.685], [1.998, 1.853, 11.663], [5.349, 4.508, 5.206], [6.988, 3.467, 7.04], [0.891, 3.004, 11.818], [1.146, 0.616, 11.04], [10.188, 5.199, 8.445], [9.614, 4.097, 7.407], [8.654, 6.361, 14.199], [8.946, 6.193, 8.729], [3.477, 3.138, 6.37], [1.983, 5.277, 11.661], [4.702, 2.614, 8.452], [7.376, 3.558, 10.884], [8.465, 9.255, 11.221], [4.418, 3.138, 9.96], [4.295, 1.884, 7.068], [9.025, 7.535, 15.17], [2.595, 9.152, 6.022], [4.532, 5.652, 7.382], [8.241, 4.316, 5.074], [0.747, 9.041, 7.941], [3.923, 4.695, 9.952], [0.541, 4.525, 11.396], [8.059, 7.822, 10.595], [8.938, 9.408, 17.736], [8.18, 1.117, 6.036], [0.695, 7.567, 5.664], [9.844, 1.242, 8.045], [0.072, 10.287, 5.842], [0.232, 5.026, 5.193], [1.283, 8.655, 10.508], [2.716, 5.594, 5.607], [6.854, 4.629, 5.888], [5.634, 1.477, 6.255], [7.288, 1.22, 8.446], [9.865, 9.239, 12.05], [9.772, 1.103, 6.394], [8.377, 2.701, 13.763], [5.046, 8.304, 6.835], [3.22, 8.6, 8.565], [7.356, 5.142, 10.453], [7.669, 6.543, 9.668], [6.85, 6.189, 6.398], [1.75, 8.221, 9.061], [0.929, 5.877, 7.622], [10.278, 2.436, 5.595], [0.877, 9.656, 11.678], [7.044, 1.832, 6.95], [1.761, 9.422, 13.013], [3.069, 3.115, 23.913], [5.485, 1.37, 20.678], [1.82, 6.607, 25.5], [5.923, 4.861, 25.924], [6.97, 8.169, 21.654], [2.765, 10.129, 21.794], [0.674, 4.858, 25.926], [1.821, 3.109, 25.5], [1.67, 1.341, 22.061], [8.318, 3.108, 23.914], [6.938, 1.401, 22.094], [2.29, 6.719, 16.815], [9.732, 8.357, 24.396], [7.07, 3.11, 25.5], [3.682, 4.931, 18.556], [2.759, 3.082, 21.794], [0.676, 8.358, 25.92], [4.483, 8.361, 24.395], [5.597, 10.111, 24.11], [4.112, 2.97, 20.283], [5.27, 4.67, 20.354], [4.05, 0.186, 14.859], [0.676, 1.36, 25.923], [8.317, 6.612, 23.913], [1.377, 10.058, 20.27], [7.97, 7.173, 16.576], [5.35, 8.573, 20.497], [3.116, 4.863, 25.872], [8.229, 6.585, 21.834], [0.346, 6.606, 24.11], [4.513, 6.672, 20.361], [7.133, 2.671, 14.918], [4.216, 1.342, 22.278], [8.054, 10.123, 21.773], [6.617, 10.201, 20.296], [0.348, 3.11, 24.109], [3.067, 10.109, 23.912], [9.477, 8.35, 22.294], [9.733, 4.857, 24.397], [4.226, 4.803, 22.153], [4.223, 8.432, 22.224], [0.199, 1.365, 20.543], [4.898, 2.146, 16.387], [8.367, 1.363, 25.871], [1.819, 10.108, 25.497], [0.274, 8.369, 20.683], [9.431, 1.381, 22.207], [4.126, 10.188, 20.259], [9.733, 1.36, 24.396], [5.925, 1.359, 25.925], [7.069, 6.61, 25.499], [8.043, 3.165, 21.717], [3.118, 8.36, 25.87], [2.898, 6.628, 21.746], [3.117, 1.361, 25.865], [9.414, 3.202, 20.308], [8.364, 4.861, 25.868], [4.483, 4.861, 24.396], [2.144, 9.0, 15.418], [8.368, 8.36, 25.872], [8.317, 10.111, 23.914], [0.282, 4.85, 20.516], [5.597, 3.11, 24.111], [3.068, 6.61, 23.913], [5.926, 8.362, 25.922], [6.923, 5.082, 21.565], [0.344, 10.108, 24.11], [9.419, 10.042, 20.375], [4.485, 1.36, 24.394], [7.071, 10.11, 25.501], [5.596, 6.612, 24.108], [9.89, 5.241, 12.17], [8.984, 0.604, 17.655], [5.944, 8.157, 18.39], [6.538, 0.131, 14.715], [8.681, 1.104, 13.518], [10.481, 7.527, 15.759], [2.394, 4.033, 16.294], [6.576, 3.053, 20.229], [7.386, 9.659, 12.373], [7.521, 1.264, 18.228], [6.497, 6.797, 17.464], [10.404, 1.284, 18.49], [1.708, 4.905, 21.987], [1.7, 8.342, 22.128], [3.843, 6.879, 11.546], [9.132, 1.036, 16.034], [9.472, 6.631, 20.274], [1.517, 6.712, 20.225], [9.467, 4.865, 22.26], [9.356, 5.137, 13.595], [4.832, 2.355, 13.6], [0.792, 4.868, 18.371], [1.436, 1.008, 15.436], [2.372, 10.491, 14.506], [2.297, 5.139, 17.541], [2.074, 6.747, 14.151], [5.604, 1.723, 14.933], [5.321, 6.362, 16.366], [1.383, 3.085, 20.29], [1.471, 7.536, 15.571], [3.609, 6.592, 13.361]]}, "structure_after_r2SCAN": {"cell_angstrom": [10.5, 10.5, 31.0], "elements": "Si O Si O Si O Si Si O O O Si O Si O O O Si O O O O Si O Si O O O O Si O O O O O O Si Si Si Si Si O O O O O Si O O O O O O O O O Si O O O Si Si O O O Si O Si O O Si Si O O Hf Hf O O Hf O Hf O O O O Hf Hf O Hf O Hf O O Hf O O O O O Hf O Hf O O O O Hf O O O O Hf O O Hf O O Hf Hf O O Hf O Hf Hf O Hf O O O Hf O O O Hf O O O O O O Hf Hf O O Tc O O O O O O O O Tc O O O O O O O O Be O O O Tc Tc O Tc O O Be Tc", "tags": "0101000011111101111111011001100100101110100001111000001000010100110100101212211221211221122211122111212111112212111122111222121212212212221212221111111111111111111111111111111", "positions_angstrom": [[3.743, 9.258, 7.172], [5.799, 3.113, 10.666], [0.996, 9.025, 6.33], [3.155, 2.434, 10.646], [5.669, 6.847, 7.338], [3.729, 0.395, 7.385], [1.188, 6.043, 6.011], [9.689, 3.949, 5.779], [7.601, 3.435, 12.437], [4.862, 8.401, 13.666], [4.841, 5.697, 13.755], [8.683, 1.313, 9.229], [2.006, 6.768, 9.533], [2.965, 5.948, 10.517], [6.398, 7.084, 8.763], [6.811, 6.006, 18.539], [9.419, 4.027, 14.211], [7.905, 10.452, 13.786], [0.286, 4.564, 9.791], [8.748, 10.465, 10.108], [8.478, 2.7, 10.095], [2.635, 1.545, 13.053], [3.985, 4.706, 6.132], [8.639, 9.335, 14.688], [1.947, 2.046, 11.67], [5.349, 4.508, 5.206], [6.988, 3.467, 7.04], [0.84, 3.177, 11.936], [1.021, 0.83, 11.134], [10.188, 5.199, 8.445], [9.614, 4.097, 7.407], [8.65, 6.671, 14.136], [8.946, 6.193, 8.729], [3.477, 3.138, 6.37], [2.026, 5.347, 11.664], [4.702, 2.614, 8.452], [7.332, 3.619, 10.865], [8.507, 9.306, 11.214], [4.375, 3.233, 9.917], [4.295, 1.884, 7.068], [9.17, 7.834, 15.056], [2.595, 9.152, 6.022], [4.532, 5.652, 7.382], [8.241, 4.316, 5.074], [0.747, 9.041, 7.941], [3.894, 4.8, 9.869], [0.545, 4.679, 11.409], [8.052, 7.884, 10.586], [9.522, 9.882, 17.74], [8.18, 1.117, 6.036], [0.695, 7.567, 5.664], [9.844, 1.242, 8.045], [0.072, 10.287, 5.842], [0.232, 5.026, 5.193], [1.481, 8.945, 10.528], [2.716, 5.594, 5.607], [6.854, 4.629, 5.888], [5.634, 1.477, 6.255], [7.288, 1.22, 8.446], [9.925, 9.243, 12.006], [9.772, 1.103, 6.394], [8.41, 2.924, 13.75], [5.046, 8.304, 6.835], [3.22, 8.6, 8.565], [7.336, 5.203, 10.457], [7.681, 6.586, 9.665], [6.85, 6.189, 6.398], [1.747, 8.327, 9.101], [0.929, 5.877, 7.622], [10.278, 2.436, 5.595], [0.898, 9.828, 11.714], [7.044, 1.832, 6.95], [1.752, 9.688, 13.078], [3.45, 3.723, 23.942], [5.879, 1.966, 20.712], [2.202, 7.214, 25.528], [6.305, 5.469, 25.952], [7.351, 8.751, 21.683], [3.148, 10.735, 21.814], [1.055, 5.465, 25.954], [2.202, 3.717, 25.528], [2.049, 1.946, 22.077], [8.7, 3.716, 23.942], [7.324, 2.002, 22.126], [2.478, 7.104, 16.684], [10.113, 8.965, 24.424], [7.452, 3.717, 25.528], [3.9, 5.5, 18.518], [3.146, 3.686, 21.822], [1.057, 8.965, 25.948], [4.864, 8.969, 24.424], [5.979, 10.718, 24.138], [4.502, 3.587, 20.313], [5.667, 5.262, 20.405], [4.108, 0.6, 14.96], [1.057, 1.967, 25.951], [8.699, 7.22, 23.941], [1.76, 10.669, 20.292], [8.295, 7.56, 16.591], [5.736, 9.162, 20.54], [3.498, 5.47, 25.9], [8.623, 7.196, 21.871], [0.728, 7.213, 24.138], [4.893, 7.257, 20.356], [7.207, 2.869, 14.938], [4.594, 1.947, 22.301], [8.446, 10.721, 21.801], [6.991, 10.783, 20.361], [0.73, 3.717, 24.138], [3.448, 10.716, 23.94], [9.867, 8.963, 22.308], [10.114, 5.465, 24.425], [4.618, 5.414, 22.186], [4.608, 9.025, 22.246], [0.586, 1.973, 20.566], [5.141, 2.359, 16.585], [8.749, 1.97, 25.9], [2.2, 10.715, 25.525], [0.66, 8.974, 20.688], [9.817, 1.98, 22.228], [4.511, 10.773, 20.288], [10.114, 1.968, 24.424], [6.306, 1.967, 25.953], [7.45, 7.218, 25.527], [8.433, 3.76, 21.746], [3.499, 8.967, 25.898], [3.278, 7.227, 21.765], [3.498, 1.969, 25.893], [9.799, 3.792, 20.341], [8.746, 5.468, 25.896], [4.864, 5.468, 24.425], [2.264, 9.343, 15.432], [8.749, 8.968, 25.9], [8.698, 10.719, 23.943], [0.658, 5.454, 20.569], [5.978, 3.718, 24.14], [3.449, 7.218, 23.941], [6.307, 8.97, 25.951], [7.317, 5.696, 21.563], [0.726, 10.716, 24.138], [9.788, 10.661, 20.378], [4.866, 1.967, 24.422], [7.452, 10.718, 25.529], [5.978, 7.219, 24.137], [9.909, 5.493, 12.116], [9.402, 1.08, 17.677], [6.412, 8.728, 18.436], [6.543, 0.412, 14.595], [8.744, 1.33, 13.517], [10.685, 7.76, 15.456], [2.596, 4.369, 16.365], [6.972, 3.645, 20.26], [7.46, 9.809, 12.355], [7.913, 1.625, 18.292], [6.784, 7.351, 17.461], [10.777, 1.874, 18.482], [2.095, 5.512, 22.026], [2.084, 8.944, 22.131], [3.922, 7.003, 11.403], [9.425, 1.536, 16.057], [9.849, 7.234, 20.302], [1.898, 7.298, 20.246], [9.85, 5.468, 22.286], [9.33, 5.427, 13.528], [4.769, 2.847, 13.883], [1.022, 5.416, 18.4], [1.45, 1.329, 15.361], [2.444, 10.82, 14.505], [2.51, 5.576, 17.516], [2.481, 7.085, 14.065], [5.638, 1.996, 15.029], [5.564, 7.134, 16.35], [1.772, 3.697, 20.317], [1.681, 7.845, 15.427], [3.994, 7.04, 13.238]]}, "run_times": ["melt and quench of 2 cells with the learned potential PET-MAD, 64 runs (175 atoms): 2,237 to 7,540 s each on 4 vCPUs (AMD EPYC, Intel Xeon).", "r²SCAN relaxation, 126 runs (175 atoms): 213 to 1,659 s each on 16 vCPUs (AMD EPYC, Intel Xeon).", "HSE06 single point, 3 runs (175 atoms): 982 to 1,616 s each on 16 vCPUs (AMD EPYC, Intel Xeon)."]}